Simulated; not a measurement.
{"formula": "YFeCuGe2", "space_group": "I-4m2", "property": "altermagnetism and spin splitting", "method": {"name": "r²SCAN", "program": "dft", "known_error": "Its classing of a given order agreed with a second analysis for all 137 antiferromagnets in our tests, so it is as sure as the calculated order and structure."}, "notes": ["In the calculated order, spins are opposed in all of the Fe–Fe pairs at 4.06 Å and in none at 5.75 Å. The real crystal's pattern can be another.", "The remaining notes are on the crystal's structure and ground state.", "r²SCAN puts the magnetic metals Cr, Fe and Co too low in energy beside many of their compounds, so one that has been made can seem unstable, most of all where that element is among its competing phases.", "r²SCAN can give a metal moments that are too large, or that the real one lacks, and can choose the wrong order."], "caution": "The crystal's structure or ground state is in some doubt; see the notes after the results.", "structure": {"cell": {"a": 4.063, "c": 10.172}, "sites": [["Y", "2a", 0, 0, 0], ["Fe", "2c", 0, 0.5, 0.25], ["Cu", "2d", 0, 0.5, 0.75], ["Ge", "4e", 0, 0, 0.3763]], "relaxed_in": "r²SCAN", "starting_structure": "a calculated one from the Open Quantum Materials Database"}, "values": {"is_altermagnet": false, "largest_spin_moment_within_a_sphere_μB": 2.47}, "ground_state": {"method": "r²SCAN", "program": "dft", "energy_above_hull_meV_per_atom": 32, "magnetic_order": "antiferromagnetic"}, "notes_on_the_results": {"notes": ["It isn't an altermagnet, since a translation takes one spin's atoms to the other's, which makes the two spins' bands the same at every k-point. None of the orders that were searched is one.", "The remaining notes are on the crystal's structure and ground state.", "In its magnetic order, a distortion strains the crystal by up to 0.3%, which is averaged out in the structure that is given."]}}